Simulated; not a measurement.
{"formula": "Lu5In3", "space_group": "P6_3/mcm", "property": "relaxed structure and ground state", "method": {"name": "LDA", "program": "dft", "in_general": "The crystal is relaxed with density functional theory in a plane-wave PAW code, using LDA, the local density approximation, with spin. DFT starts from a learned potential's guess (PET-MAD or PET-OMat) where that lies near the starting structure, and from the starting structure too where the guess goes far. A few collinear magnetic orders are tried wherever a moment survives, and the relaxation keeps the starting symmetry unless such an order lowers it. All this is at 0 K, for perfectly ordered crystals, without zero-point energy, spin–orbit coupling, a Hubbard U or long-range dispersion forces.", "caveats": ["Its PAW files were made for PBE, and in tests two programs' LDA formation energies typically differed by 0.01 eV per atom, and by 0.02 in oxides."]}, "structure": {"cell": {"a": 8.645, "c": 6.141}, "sites": [["Lu", "4d", "1/3", "2/3", 0], ["Lu", "6g", 0.2335, 0, 0.25], ["In", "6g", 0.5985, 0, 0.25]], "relaxed_in": "LDA", "starting_structure": "a calculated one from the Materials Project", "before_relaxation": {"space_group": "P6_3/mcm", "cell": {"a": 8.863, "c": 6.501}, "sites": [["Lu", "4d", "1/3", "2/3", 0], ["Lu", "6g", 0.2491, 0, 0.25], ["In", "6g", 0.6073, 0, 0.25]]}}, "values": {"volume_Å3_per_atom": 24.84, "density_g_per_cm3": 10.19, "formation_energy_eV_per_atom": -0.365, "band_gap_eV": 0.0, "magnetic_order": "none"}, "notes_on_the_results": {"notes": ["Relaxed Lu₅In₃: space group P6_3/mcm, 16 atoms in the primitive cell, 24.84 Å³ per atom, 10.19 g/cm³", "Neighbours: Lu1 has 6 In at 3.05 Å and 8 Lu (2 at 3.07 and 6 at 3.73 Å). Lu2 has 5 In (2 at 3.02, 1 at 3.16 and 2 at 3.40 Å) and 10 Lu (2 at 3.50, 4 at 3.67 and 4 at 3.73 Å). In has 9 Lu at 3.02 to 3.40 Å and 2 In at 3.51 Å.", "Formation energy: −0.365 eV per atom, from hcp Lu (space group P6_3/mmc) and tetragonal In (space group I4/mmm).", "Magnetism: no moments. No lower state came from starting with parallel or opposed spins.", "Band gap (LDA): none, so it is a metal. The density of states at the Fermi level, averaged over about 0.1 eV, is 1.20 per eV per atom."]}, "run_times": {"this_calculation": ["LDA single point, 14 runs (16 atoms): from 14 s to 2.9 min (both of those: 96 k-points, spin-polarised, light settings) on 4 vCPUs, summing to 12 min.", "LDA single point, 4 runs (16 atoms, 96 k-points, spin-polarised, light settings): 33 to 81 s each on 16 vCPUs, summing to 3.4 min.", "LDA relaxation, 2 runs (16 atoms): 13 s (288 k-points, 4 steps) and 22 s (150 k-points, 5 steps) on 16 vCPUs.", "LDA single point with band energies (16 atoms, 175 k-points, bands at 78 k-points): 23 s on 16 vCPUs (Intel Xeon).", "Together these used 2.0 vCPU-hours."]}}